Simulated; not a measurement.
{"formula": "Mn5Pd6Zn", "space_group": "Immm", "property": "orbital make-up of the electronic states", "method": {"name": "r²SCAN, with Löwdin's projections of the states", "program": "our DFT code", "known_error": "In our tests on 61 crystals, our DFT code and VASP agreed within 0.05 eV on a centre and 1 point on a share nine times in ten, but another choice of orbitals often changes a share by 10 to 60% of itself, and typically moves a centre by 0.1 eV, or by 0.3 for an early metal's d and 0.7 for a metal's p."}, "notes": ["Our DFT code projects the states on free atoms' orbitals, made orthogonal by Löwdin's method, and our own script averages over energy, so counts and shares are approximate.", "A shell's centre is the mean energy of the middle 80% of its filled states, over all its element's atoms, and its marks are the means around their 10% and 90% points. Its count includes its share of the bonds, so a formally empty shell has one too.", "In our tests against measurement (in arXiv:1505.05245 and arXiv:2007.11150), r²SCAN put the d states of Zn and Cd 1.6 to 3.2 eV too high.", "Energies are from the Fermi level, and states are counted down to −12 eV, or −17 for Zn 3d. A shell may have gaps between its marks, so its centre is a mean and needn't be a level. Weight in a distant band can pull a mark far out, and the centre too.", "Densities of states are of both spins, and are converged to about 5%, except beside narrow peaks and in dips. Those at the Fermi level are averaged over about 0.1 eV, so beside a steep edge they take in its tail.", "The remaining notes are on the crystal's structure and ground state.", "r²SCAN can give a metal moments that are too large, or that the real one lacks, and can choose the wrong order.", "r²SCAN's large moments on Mn made several metals' volumes over 5% too large in our tests."], "caution": "Some of these results are doubtful; see the notes after them.", "values": {"filled_shells": {"Mn 3d": {"electrons_per_atom": 5.4, "centre_eV": -3.84, "lower_mark_eV": -5.4, "upper_mark_eV": -2.0}, "Pd 4d": {"electrons_per_atom": 9.4, "centre_eV": -3.74, "lower_mark_eV": -5.5, "upper_mark_eV": -2.1}, "Zn 3d": {"electrons_per_atom": 10.0, "centre_eV": -7.66, "lower_mark_eV": -7.7, "upper_mark_eV": -7.0}}, "states_at_the_fermi_level_per_eV_per_atom": 0.13, "mean_states_per_eV_per_atom_in_ranges_from_the_fermi_level": {"−1.5 to 0 eV": 0.24, "−0.3 to 0 eV": 0.11, "0 to 0.3 eV": 0.19, "0 to 1.5 eV": 0.95}, "shares_at_the_fermi_level_percent": {"Mn 3d": 20, "Pd 4d": 14, "the rest": 65}, "states_at_the_fermi_level_per_eV_per_atom_of_its_element": {"Mn 3d": 0.063, "Pd 4d": 0.037, "Zn 3d": 0.002}}, "structure": {"cell": {"a": 4.046, "b": 7.132, "c": 12.141}, "sites": [["Mn", "2a", 0, 0, 0], ["Mn", "4i", 0, 0, 0.3291], ["Mn", "4j", 0.5, 0, 0.164], ["Pd", "4h", 0, 0.2433, 0.5], ["Pd", "8l", 0, 0.2535, 0.1661], ["Zn", "2d", 0.5, 0, 0.5]], "relaxed_in": "r²SCAN", "starting_structure": "a calculated one from the Alexandria database"}, "ground_state": {"method": "r²SCAN", "program": "our DFT code", "energy_above_hull_meV_per_atom": 5, "magnetic_order": "antiferromagnetic"}, "notes_on_the_results": {"notes": ["Within 1.5 eV of the Fermi level the density of states, per eV and atom and averaged over about 0.1 eV, is highest (1.59) at +1.10 eV. Within 1.5 eV of the Fermi level it is lowest (0.11) at −0.10 eV.", "The rest of the states lies in shells that aren't named, such as most elements' outer s, or in no orbital, as between the atoms. At the Fermi level it is so large that the named shells are a poor description. Most metals' empty p shells aren't projected on, so their neighbours' counts and shares take in part of that weight."]}, "run_times": {"this_property": ["Our DFT code, r²SCAN single point with density of states (24 atoms, 135 k-points, 864-point k-mesh for the density of states, spin-polarised): 4.5 min on 16 vCPUs (Intel Xeon)."]}}